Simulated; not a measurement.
{"formula": "Co3GaAl3", "space_group": "R-3m", "property": "dilute substitutional solute", "of": {"solute": "Mn"}, "method": {"name": "r²SCAN supercell, relaxed in a fixed cell and corrected for its strain", "program": "dft", "known_error": "In pure non-magnetic metals, plain r²SCAN missed 22 measured heats of solution by 0.13 eV on average and up to 0.5, 32 changes of volume by 0.6 Å³ and up to 3.8, with transition metals' the worst, and 18 bindings with a vacancy by 0.07 eV and up to 0.2, and all three heats at saturation were 0.3 to 0.7 eV too high; no compound was checked; no magnet was checked in this functional."}, "notes": ["One atom of Mn took the place of one of Co or Ga or Al in an antiferromagnetic supercell of 56 atoms that repeats every 9.8 Å, and the atoms were relaxed in the fixed cell. Each of five unlike sites was calculated.", "The remaining notes are on the crystal's structure and ground state.", "r²SCAN puts the magnetic metals Cr, Fe and Co too low in energy beside many of their compounds, so one that has been made can seem unstable, most of all where that element is among its competing phases.", "r²SCAN can give a metal moments that are too large, or that the real one lacks, and can choose the wrong order."], "caution": "Some of these results are doubtful; see the notes after them.", "values": {"heat_of_solution_from_its_element_eV": null, "heat_of_solution_at_saturation_eV": null, "change_of_volume_Å3_per_solute_atom": null}, "structure": {"cell": {"a": 7.969, "c": 4.896}, "sites": [["Co", "9d", 0.5, 0, 0.5], ["Ga", "3a", 0, 0, 0], ["Al", "9e", 0.5, 0, 0]], "relaxed_in": "r²SCAN", "starting_structure": "a calculated one from the Alexandria database"}, "ground_state": {"method": "r²SCAN", "program": "dft", "energy_above_hull_meV_per_atom": 111, "magnetic_order": "antiferromagnetic", "kind_of_order_is_decided_in_this_method": false}, "notes_on_the_results": {"notes": ["With the Mn on Co, a check fails. It changes the moments of atoms over 5.6 Å away by up to 0.6 μB, so the supercell has left the crystal's magnetic state. So the numbers below are only as calculated, and none counts as a value.", "Its heat of solution on Co is −0.06 eV, counted from antiferromagnetic δ-Mn (space group Im-3m, lower in r²SCAN than its usual form), so dissolving it gives off heat. By these energies the host lies above a mixture of other phases, and so can't grow in equilibrium. The conditions that those would set stand in for its growth, and of them the one that favours the solute most is taken, with a chemical potential, counted from the element at 0 K, of −0.84 eV for Co, in equilibrium with solid CoAl from the Materials Project and solid Co₂Al₅ from the Materials Project. The heat would be 0.05 eV on Co, 0.37 eV on Ga, 0.50 eV on Al and 0.51 eV on Al, in the growth that favours each. So those differences needn't be site preferences. The Mn prefers the site of Co to that of Ga by 0.43 eV where the host is grown poorest in Co or Ga, and the site of Co to that of Ga by 0.34 eV where it is poorest in Al. At saturation the heat on Co is 0.64 eV, with chemical potentials, counted from the elements at 0 K, of −0.70 eV for Mn and −0.84 eV for Co, in equilibrium with elemental Ga, solid CoAl from the Materials Project, solid Co₂Al₅ from the Materials Project and solid MnGa₄ from the Materials Project. The higher the heat at saturation, the less dissolves. The host lies 111 meV per atom above its competing phases of other formulas, and is taken as level with them for the chemical potentials, which is a convention: setting them by the host and some of those phases could move a heat by many times that much.", "With the Mn on Co, relaxing moves the nearest atoms: 6 Al by 0.06 Å outwards; 2 Ga by 0.05 Å outwards; 4 Co by under 0.01 Å on average. The Mn stays on the site, and as nearest neighbours has 2 Ga at 2.49 Å, 6 Al at 2.51 Å and 4 Co at 2.74 to 2.88 Å. By the cell's stress and the host's bulk modulus, each atom of Mn would swell the crystal by 5.3 Å³, or 42% of a mean atom's volume. For the fixed cell's strain, 0.01 eV has been taken off its energy there. The Mn has a moment of 2.66 μB. A real solute's may fluctuate or be screened, which this calculation can't show, and its size and heat depend on it. The cell has a net moment of 2.57 μB, along the solute's.", "On Co the Mn would change the volume by +5.1 Å³, has a moment of 2.75 μB, and has 2 Ga at 2.50 Å, 6 Al at 2.51 Å and 4 Co at 2.83 Å. On Ga it would change the volume by +0.1 Å³, has a moment of 3.36 μB, and has 6 Co at 2.44 to 2.49 Å and 6 Al at 2.72 to 2.81 Å. On Al it would change the volume by +0.6 Å³, has a moment of 3.49 μB, and has 6 Co at 2.44 to 2.49 Å, 4 Al at 2.73 to 2.83 Å and 2 Ga at 2.77 to 2.82 Å. On Al it would change the volume by +0.6 Å³, has a moment of 3.49 μB, and has 6 Co at 2.45 to 2.49 Å, 2 Ga at 2.72 to 2.78 Å and 4 Al at 2.78 to 2.83 Å.", "No site between the atoms was calculated. Each cell was relaxed again after the Mn had been pushed 0.3 Å off its place, so that no symmetry could hold it. That gained no more than 0.02 eV. A lower form may still have been missed. Zero-point motion and the entropy of vibrations are left out.", "The remaining notes are on the crystal's structure and ground state.", "The magnetic order is undecided, since the lowest states are too close to rank with confidence.", "In its magnetic order, a distortion strains the crystal by up to 1.2%, which is averaged out in the structure that is given."]}, "run_times": {"this_property": ["Choice of a supercell: 2 s on 16 vCPUs (AMD EPYC).", "r²SCAN single point, 18 runs (spin-polarised): from 41 s (14 atoms, 768 k-points) to 12 min (56 atoms, 192 k-points) on 16 vCPUs, summing to 68 min.", "r²SCAN relaxation in a fixed cell, 15 runs (56 atoms, 3×3×3 k-mesh, spin-polarised): from 57 s (4 steps) to 16 min (10 steps) on 16 vCPUs, summing to 66 min.", "Together these used 36 vCPU-hours.", "Its runs, timed or not, include those on the perfect crystal, but not any shared ones behind its elements' energies and its competing phases."]}}